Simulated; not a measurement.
{"formula": "Ca2ThPuN4", "space_group": "P2/m", "property": "electric field gradients and quadrupole couplings", "method": {"name": "r²SCAN", "program": "dft", "known_error": "In our tests on 74 crystals, none a known magnet or with a U, 83 quadrupole couplings lay typically 10% from the measured ones, but small ones can be far off, and in four salts with nearly degenerate d orbitals Fe's Mössbauer splittings were mostly 1.6 to 3 times too large."}, "notes": ["The gradients are for atoms at rest. Vzz is the tensor's principal value of largest size. A coupling is the size of eQVzz/h, for the isotope's tabulated quadrupole moment Q (Stone, IAEA, INDC(NDS)-0833, 2021). A site's number counts its element's sites in the structure's order.", "Spin–orbit coupling is left out, which can move the gradients at and beside Th and Pu. In our tests it moved some heavy elements' by next to nothing, and Bi's in Bi₂Se₃ by over half.", "We haven't compared a gradient at Th with measurement, so the known error doesn't cover it.", "The gradients are those of the magnetic state, whose order, uneven filling of the orbitals or slight distortion can give a site a gradient or an asymmetry that the structure's symmetry forbids. Where it makes a site's atoms differ, the largest is given. An NQR line leaves out the hyperfine field of that order, which would split it.", "The remaining notes are on the crystal's structure and ground state.", "A partly filled 5f shell has several states in r²SCAN, and a calculation can end in one that is up to 0.1 eV per atom above the lowest, with another gap and another ranking of the magnetic orders.", "r²SCAN puts the filled 5f levels of plutonium too high and the empty ones too low, so the real gap may be much wider than r²SCAN's.", "r²SCAN can choose the wrong magnetic order, or give one to a crystal that really has none."], "caution": "Some of these results are doubtful; see the notes after them.", "values": {"sites": {"Ca1": {"Vzz_1e21_V_per_m2": 0.99, "asymmetry": 0.87, "isotope": "43Ca", "quadrupole_coupling_size_MHz": 0.974, "highest_NQR_line_MHz": 0.192}, "Ca2": {"Vzz_1e21_V_per_m2": -1.07, "asymmetry": 0.54, "isotope": "43Ca", "quadrupole_coupling_size_MHz": 1.06, "highest_NQR_line_MHz": 0.22}, "Th": {"Vzz_1e21_V_per_m2": 34.3, "asymmetry": 0.1, "isotope": "229Th", "quadrupole_coupling_size_MHz": 2581, "highest_NQR_line_MHz": 773}, "Pu": {"Vzz_1e21_V_per_m2": null}, "N1": {"Vzz_1e21_V_per_m2": 1.83, "asymmetry": 0.48, "Vzz_axis": "at 23° to its shortest bond (to Pu)", "isotope": "14N", "quadrupole_coupling_size_MHz": 0.903, "highest_NQR_line_MHz": 0.785}, "N2": {"Vzz_1e21_V_per_m2": -0.99, "asymmetry": 0.49, "Vzz_axis": "towards a neighbouring Th", "isotope": "14N", "quadrupole_coupling_size_MHz": 0.489, "highest_NQR_line_MHz": 0.426}}}, "structure": {"cell": {"a": 6.119, "b": 3.583, "c": 6.205, "beta": 109.92}, "sites": [["Ca", "1a", 0, 0, 0], ["Ca", "1f", 0, 0.5, 0.5], ["Th", "1e", 0.5, 0.5, 0], ["Pu", "1g", 0.5, 0, 0.5], ["N", "2m", 0.2726, 0, 0.7542], ["N", "2n", 0.2816, 0.5, 0.271]], "relaxed_in": "r²SCAN", "starting_structure": "a calculated one from the Alexandria database"}, "ground_state": {"method": "r²SCAN", "program": "dft", "energy_above_hull_meV_per_atom": 20, "magnetic_order": "antiferromagnetic", "kind_of_order_is_decided_in_this_method": false}, "notes_on_the_results": {"notes": ["In 10²¹ V/m², Vzz comes out as +30.9 (asymmetry 0.22) at Pu. That isn't given as a value, since the f shell may be partly filled, and this calculation can't be relied on for which of its orbitals are filled.", "By Löwdin's projections, N1's p orbital along the axis of Vzz holds 1.36 electrons, and the two across it 1.41 each on average; N2's p orbital along the axis of Vzz holds 1.39 electrons, and the two across it 1.37 each on average. These counts move charge from anions to cations, so they compare only between sites with like neighbours, and to about 0.03 electron. In our tests an imbalance of under 0.2 electron followed the gradient poorly.", "Where the asymmetry is near 1, Vzz's sign and axis say little.", "The remaining notes are on the crystal's structure and ground state.", "The ground state's moments on plutonium are the spins alone, without the orbital moments that spin–orbit coupling brings. The real moments on plutonium, and their order, may be quite different, or they may vanish.", "The magnetic order is undecided, since the lowest states are too close to rank with confidence.", "The gap depends on the order: in r²SCAN and on the same k-points, another state, with a net moment of 4.0 μB per formula unit, has a gap that is 0.32 eV narrower."]}, "run_times": {"this_property": ["r²SCAN single point with electric field gradients (16 atoms, 168 k-points, spin-polarised): 93 s on 16 vCPUs (Intel Xeon).", "r²SCAN single point (16 atoms, 168 k-points, spin-polarised): 58 s on 16 vCPUs (Intel Xeon).", "Together these used 40 vCPU-minutes."]}}